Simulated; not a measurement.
{"formula": "Ba4GeSb", "space_group": "C2/c", "property": "electric field gradients and quadrupole couplings", "method": {"name": "r²SCAN", "program": "dft", "known_error": "In our tests on 74 crystals, none a known magnet or with a U, 83 quadrupole couplings lay typically 10% from the measured ones, but small ones can be far off, and in four salts with nearly degenerate d orbitals Fe's Mössbauer splittings were mostly 1.6 to 3 times too large."}, "notes": ["The gradients are for atoms at rest. Vzz is the tensor's principal value of largest size. A coupling is the size of eQVzz/h, for the isotope's tabulated quadrupole moment Q (Stone, IAEA, INDC(NDS)-0833, 2021). A site's number counts its element's sites in the structure's order.", "Spin–orbit coupling is left out, which can move the gradients at and beside Sb. In our tests it moved some heavy elements' by next to nothing, and Bi's in Bi₂Se₃ by over half.", "The gradients are those of the magnetic state, whose order, uneven filling of the orbitals or slight distortion can give a site a gradient or an asymmetry that the structure's symmetry forbids. Where it makes a site's atoms differ, the largest is given. An NQR line leaves out the hyperfine field of that order, which would split it."], "caution": "Some of these results are doubtful; see the notes after them.", "structure": {"cell": {"a": 10.724, "b": 15.068, "c": 7.97, "beta": 123.88}, "sites": [["Ba", "8f", 0.1151, 0.1725, 0.0844], ["Ba", "8f", 0.2087, 0.4412, 0.2784], ["Ge", "4e", 0, 0.9993, 0.25], ["Sb", "4e", 0, 0.6355, 0.25]], "relaxed_in": "r²SCAN", "starting_structure": "a calculated one from the Alexandria database"}, "values": {"sites": {"Ba1": {"Vzz_1e21_V_per_m2": -6.79, "asymmetry": 0.51, "isotope": "137Ba", "quadrupole_coupling_size_MHz": 38.8, "highest_NQR_line_MHz": 20.2}, "Ba2": {"Vzz_1e21_V_per_m2": -12.0, "asymmetry": 0.93, "isotope": "137Ba", "quadrupole_coupling_size_MHz": 68.6, "highest_NQR_line_MHz": 38.9}, "Ge": {"Vzz_1e21_V_per_m2": 7.77, "asymmetry": 0.25, "isotope": "73Ge", "quadrupole_coupling_size_MHz": 36.8, "highest_NQR_line_MHz": 6.11}, "Sb": {"Vzz_1e21_V_per_m2": 6.17, "asymmetry": 0.58, "Vzz_axis": "at 53° to its shortest bond (to Ba)", "isotope": "121Sb", "quadrupole_coupling_size_MHz": 81.0, "highest_NQR_line_MHz": 23.0}}}, "ground_state": {"method": "r²SCAN", "program": "dft", "energy_above_hull_meV_per_atom": 71, "magnetic_order": "ferromagnetic"}, "notes_on_the_results": {"notes": ["By Löwdin's projections, Sb's p orbital along the axis of Vzz holds 1.31 electrons, and the two across it 1.33 each on average. These counts move charge from anions to cations, so they compare only between sites with like neighbours, and to about 0.03 electron. In our tests an imbalance of under 0.2 electron followed the gradient poorly.", "At Ba1, Ba2 and Ge, a coarser mesh of k-points may change the gradient by up to a quarter, or by 0.04 × 10²¹ V/m² where it is small.", "Where the asymmetry is near 1, Vzz's sign and axis say little.", "The remaining notes are on the crystal's structure and ground state.", "DFT often gives a metal weak moments that the real one lacks, so this one's may not be real."]}, "run_times": {"this_property": ["r²SCAN single point with electric field gradients, 2 runs (12 atoms, spin-polarised): 49 s (192 k-points) and 2.8 min (360 k-points) on 16 vCPUs.", "r²SCAN single point (12 atoms, 192 k-points, spin-polarised): 2.7 min on 16 vCPUs (Intel Xeon).", "Together these used 1.7 vCPU-hours."]}}